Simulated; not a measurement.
{"formula": "Pr2Co3Ge5", "space_group": "Ibam", "property": "relaxed structure and formation energy", "method": {"name": "r²SCAN", "program": "our DFT code", "known_error": "On magnetic metals in our tests, it missed measured formation enthalpies by 0.08 eV per atom and volumes by 2% on average. Its competing phases and elements may have used any of our builds. Put on one zero, their energies agreed within 0.13 meV per atom in nine of ten, but about one magnetic run in fifty ended in another state."}, "notes": ["A learned potential took the relaxation's first steps, and DFT finished it. No distortion of lower symmetry was looked for, except any that an order of spins or orbitals brings, so the crystal may be unstable against one.", "The hull is built from a list of measured and predicted phases of these elements, in the same method. Most of those were relaxed by a learned potential and then loosely by DFT, which in a few left the potential's cell as it was.", "The states at the Fermi level are averaged over about 0.1 eV.", "A label such as Co1 counts that element's sites, in the structure's order.", "The formation energy is relative to double hcp Pr, ferromagnetic fcc Co (lower in r²SCAN than its usual form) and diamond Ge.", "Pr is calculated as trivalent, with its 4f electrons held in the core, so their moment and levels are left out. Its PAW file is pslibrary's, regenerated with an added f projector that was set by agreement with VASP.", "Holding 4f in the core leaves false steps in formation energy from one lanthanide to the next. The energy above the hull mostly cancels these steps. r²SCAN puts the magnetic metals Cr, Fe and Co too low in energy beside many of their compounds, so one that has been made can seem unstable, most of all where that element is among its competing phases. In our tests, the formation energies of CoSb, Co₂P, Zr₂Co, HfCo₂, FeGe, FeSi and Cr₃Si lay about 0.1 to 0.2 eV per atom above measured ones, but those of Pt's alloys with Cr or Fe (CrPt₃, FePt, FePt₃ and Fe₃Pt) lay about as far below. A frozen 4f shell overstates the lanthanides' contraction.", "r²SCAN can give a metal moments that are too large, or that the real one lacks, and can choose the wrong order."], "caution": "Some of these results are doubtful; see the notes after them.", "structure": {"cell": {"a": 9.758, "b": 11.871, "c": 5.913}, "sites": [["Pr", "8j", 0.2392, 0.3676, 0], ["Co", "4a", 0, 0, 0.25], ["Co", "8j", 0.1079, 0.6355, 0], ["Ge", "4b", 0.5, 0, 0.25], ["Ge", "8g", 0, 0.2376, 0.25], ["Ge", "8j", 0.1558, 0.0997, 0]], "relaxed_in": "r²SCAN", "before_relaxation": {"source": "a calculated one from the Materials Project", "space_group": "Ibam", "cell": {"a": 9.856, "b": 11.901, "c": 5.939}, "sites": [["Pr", "8j", 0.2382, 0.3667, 0], ["Co", "4a", 0, 0, 0.25], ["Co", "8j", 0.109, 0.6356, 0], ["Ge", "4b", 0.5, 0, 0.25], ["Ge", "8g", 0, 0.2359, 0.25], ["Ge", "8j", 0.1559, 0.0986, 0]]}}, "values": {"formation_energy_eV_per_atom": -0.517, "energy_above_hull_meV_per_atom": 11, "band_gap_eV": 0.0, "states_at_fermi_level_per_eV_per_atom": 0.52, "unenhanced_sommerfeld_coefficient_mJ_per_K2_per_mol_of_atoms": 1.23, "density_g_per_cm3": 7.97, "volume_Å3_per_atom": 17.12, "magnetic_order_without_4f_moments": "ferromagnetic", "kind_of_order_is_decided_in_this_method": false, "net_moment_without_4f_moments_μB_per_formula_unit": 0.91, "dimensions_of_bonding": 3, "is_polar": false, "nearest_neighbours_Å": {"Co–Ge": 2.34, "Pr–Ge": 2.94}, "neighbours": {"Pr": "10 Ge at 2.94 to 3.28 Å and 7 Co at 3.13 to 3.43 Å", "Co1": "6 Ge (4 at 2.43 and 2 at 2.82 Å), 2 Co at 2.96 Å and 4 Pr at 3.34 Å", "Co2": "5 Ge (1 at 2.34, 2 at 2.36 and 2 at 2.42 Å) and 5 Pr at 3.13 to 3.43 Å", "Ge1": "4 Co at 2.42 Å, 4 Ge (2 at 2.96 and 2 at 3.12 Å) and 4 Pr at 3.18 Å", "Ge2": "3 Co (2 at 2.36 and 1 at 2.82 Å, the nearest two 101° apart), 4 Ge (2 at 2.68 and 2 at 2.96 Å) and 4 Pr (2 at 3.17 and 2 at 3.20 Å) [1 more Ge at 3.12 Å]", "Ge3": "3 Co (1 at 2.34 and 2 at 2.43 Å), 2 Ge at 2.68 Å and 4 Pr (1 at 2.94, 2 at 3.15 and 1 at 3.28 Å)"}, "lowest_mixture_of_other_formulas": [{"formula": "PrCoGe3", "space_group": "I4mm", "share_of_atoms": 0.5, "formation_energy_eV_per_atom": -0.522, "structure_is_from": "the Materials Project"}, {"formula": "PrCo2Ge2", "space_group": "I4/mmm", "share_of_atoms": 0.5, "formation_energy_eV_per_atom": -0.533, "structure_is_from": "the Materials Project"}], "energy_above_that_mixture_meV_per_atom": 11}, "measured": ["Measurements find no magnetic order, down to 2 K (quoted by Anand et al., arXiv:1206.6549, 2012). The calculation holds the 4f electrons of Pr in the core, and so leaves out their moments.", "The measured effective moment of the f ion is 3.76 μB, fitted above 50 K, from the magnetic susceptibility, on a polycrystal (Layek et al., arXiv:0908.3880, 2009)."], "notes_on_the_results": {"notes": ["Another state ties with parallel spins, which are shown by convention.", "No other structure of this formula was found to lie lower.", "The relaxed crystal is itself among the listed phases, one from the Materials Project, and the Materials Project or the COD lists a sample in its space group.", "The magnetic order is undecided, since the lowest states are too close to rank with confidence."]}, "run_times": {"relaxation_and_ground_state": ["The learned potential PET-OMat, first guess at the structure, which DFT may not use (20 atoms): 7 s on 4 vCPUs (Intel Xeon).", "Our DFT code, r²SCAN single point, 12 runs: from 20 s (20 atoms, 32 k-points, spin-polarised) to 3.2 min (40 atoms, 54 k-points, spin-polarised, light settings) on 4 vCPUs, summing to 17 min.", "Our DFT code, r²SCAN single point (80 atoms, 36 k-points, spin-polarised, light settings): 79 s on 16 vCPUs (AMD EPYC 9R45).", "Our DFT code, r²SCAN single point, 2 runs (spin-polarised): 4 s (20 atoms, 320 k-points) and 7 s (40 atoms, 160 k-points) on one H100 GPU.", "Our DFT code, r²SCAN relaxation (20 atoms, 144 k-points, spin-polarised, 5 steps): 83 s on 16 vCPUs (AMD EPYC).", "Our DFT code, r²SCAN relaxation (40 atoms, 160 k-points, spin-polarised, 6 steps): 9 s on one H100 GPU.", "Our DFT code, r²SCAN single point with band energies (20 atoms, 320 k-points, bands at 137 k-points, spin-polarised): 54 s on 16 vCPUs (AMD EPYC).", "Together these used 2.1 vCPU-hours and 20 s of an H100."]}}